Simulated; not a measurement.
{"formula": "SrFe2OS2", "space_group": "Pmmn", "property": "lattice thermal conductivity", "of": {"temperature_K": 300}, "method": {"name": "the phonons' Boltzmann equation with three-phonon, four-phonon and isotope scattering but none by spins, and wave-like tunnelling between branches, on forces from r²SCAN", "program": "The DFT code, phono3py 4.13 and FourPhonon 1.3, with our own scripts for the force constants", "known_error": "In our test of r²SCAN near 300 K on 44 crystals that are bonded in three dimensions, it lay typically 13% above single crystals' measured values and 50% above polycrystals', and one in ten was off by a factor of 2. None of those was a metal or a magnet, or held hydrogen."}, "notes": ["The crystal is taken as perfectly ordered, and any mixing of its elements on one kind of site, as in a solid solution, would usually lower the conductivity, and greatly if their masses differ widely.", "The conductivity is a mean over directions, for the perfect lattice as it is at 0 K, whether or not that survives to this temperature.", "The force constants were fitted to the forces in 58 randomly displaced supercells, with Born charges found by perturbation theory with PBEsol+U, on the crystal as relaxed in that, with a U of 3.5 eV on Fe.", "The strongest bonds set the cubic forces' share, which says little of a loosely held atom.", "The carriers' medians are weighted by the heat that each mode carries, and that of the free path needn't be the product of the other two. These medians follow whichever modes still carry the heat, so more scattering can raise them.", "Branches are counted from the lowest at each wavevector.", "The phonons' mesh has 675 wavevectors, and a listed mode's share of the heat is that of all its equivalent wavevectors together. The modes nearest Γ also stand for the longer waves that the mesh misses, so their shares, and those of the lowest frequencies, depend on the mesh.", "Tunnelling between branches is in the conductivity, and is left out of the shares of the heat and of the medians.", "The grains' walls are taken to scatter every phonon. The values by axis within one grain have the bulk crystal's tunnelling.", "The heat capacity and the diffusivity too are the vibrations' alone.", "Wavevectors q are in the reciprocal axes of the conventional cell.", "The remaining notes are on the crystal's structure and ground state.", "r²SCAN can choose the wrong magnetic order, or give one to a crystal that really has none."], "caution": "The crystal's structure or ground state is in some doubt; see the notes after the results.", "values": {"conductivity_W_per_m_K": 4.4, "conductivity_by_axis_W_per_m_K": {"a": 5.5, "b": 3.9, "c": 3.8}, "isotopically_pure_conductivity_W_per_m_K": 4.4, "conductivity_in_100_nm_grains_W_per_m_K": 2.9, "conductivity_by_axis_within_one_100_nm_grain_W_per_m_K": {"a": 3.8, "b": 2.5, "c": 2.4}, "frequency_below_which_heat_is_carried_in_100_nm_grains_cm-1": {"50%": 66, "90%": 141}, "percent_of_heat_by_the_lowest_three_branches_in_100_nm_grains": 61, "lattice_thermal_diffusivity_mm2_per_s": 2.2, "isochoric_heat_capacity_MJ_per_m3_K": 1.96, "heat_carriers": {"median_free_path_nm": 34, "median_speed_km_per_s": 2.5, "median_lifetime_ps": 11, "percent_of_heat_capacity_that_carries_half_the_heat": 0.94}, "frequency_below_which_heat_is_carried_cm-1": {"50%": 53, "90%": 120}, "percent_of_heat_by_frequency_cm-1": {"0 to 40": 36, "40 to 60": 20, "60 to 80": 20, "80 to 100": 10, "100 to 120": 4, "120 to 140": 3, "140 to 160": 3, "over 160": 4}, "percent_of_heat_by_branch": {"1": 23, "2": 24, "3": 26, "4": 4, "5": 5, "6": 3, "7 to 36": 15}, "modes_that_carry_the_most_heat": [{"branch": 3, "at": "q = (0, 0, 1/9)", "equivalent_wavevectors": 2, "frequency_cm-1": 28, "speed_km_per_s": 4.8, "lifetime_ps": 81, "percent_of_heat": 4.0}, {"branch": 3, "at": "q = (1/15, 0, 0)", "equivalent_wavevectors": 2, "frequency_cm-1": 31, "speed_km_per_s": 5.3, "lifetime_ps": 59, "percent_of_heat": 3.5}, {"branch": 2, "at": "q = (1/15, 0, 1/9)", "equivalent_wavevectors": 4, "frequency_cm-1": 26, "speed_km_per_s": 3.0, "lifetime_ps": 93, "percent_of_heat": 3.3}, {"branch": 3, "at": "q = (0, 1/5, 0)", "equivalent_wavevectors": 2, "frequency_cm-1": 34, "speed_km_per_s": 4.5, "lifetime_ps": 41, "percent_of_heat": 2.5}, {"branch": 1, "at": "q = (0, 1/5, 1/9)", "equivalent_wavevectors": 4, "frequency_cm-1": 24, "speed_km_per_s": 2.4, "lifetime_ps": 82, "percent_of_heat": 2.1}, {"branch": 1, "at": "q = (1/15, 1/5, 0)", "equivalent_wavevectors": 4, "frequency_cm-1": 25, "speed_km_per_s": 2.6, "lifetime_ps": 64, "percent_of_heat": 1.9}, {"branch": 2, "at": "q = (1/15, 1/5, 1/9)", "equivalent_wavevectors": 8, "frequency_cm-1": 32, "speed_km_per_s": 2.8, "lifetime_ps": 31, "percent_of_heat": 1.8}, {"branch": 3, "at": "q = (1/15, 1/5, 1/9)", "equivalent_wavevectors": 8, "frequency_cm-1": 53, "speed_km_per_s": 4.6, "lifetime_ps": 12, "percent_of_heat": 1.8}], "heat_capacity_weighted_anharmonic_linewidth_percent_of_frequency": 2.0, "cubic_forces_at_classical_thermal_displacements_percent_of_harmonic": 23, "four_phonon_percent_of_heat_carrying_phonons_scattering": 8, "tunnelling_percent_of_conductivity": 3}, "structure": {"origin_choice": 2, "cell": {"a": 3.857, "b": 9.212, "c": 6.323}, "sites": [["Sr", "2a", 0.25, 0.25, 0.0017], ["Fe", "4e", 0.25, 0.5704, 0.3847], ["O", "2b", 0.25, 0.75, 0.2462], ["S", "4e", 0.25, 0.5481, 0.7469]], "relaxed_in": "r²SCAN", "starting_structure": "a calculated one from the Materials Project"}, "ground_state": {"method": "r²SCAN", "program": "dft", "energy_above_hull_meV_per_atom": 0, "magnetic_order": "antiferromagnetic"}, "notes_on_the_results": {"notes": ["The forces are those of the antiferromagnetic state that was calculated, at 0 K. Its spins then have less symmetry than the crystal, so the fit averages the force constants over their domains, and misses the harmonic forces by 2.5%. Heat that the spins carry is left out, and so is their scattering of phonons. That scattering would lower the lattice's part, above all where the spins are disordered. In our test at 300 K, MnF₂, MnO and MnTe, and NiO and Fe₂O₃ with a U, came out at 0.7 to 1.4 times their measured conductivities, but Cr₂O₃ at 3.4 times.", "The conductivity would be 10% higher without four-phonon scattering, and 1% lower in the relaxation-time approximation.", "Our own correction for the longest sound waves, which phono3py's mesh samples poorly, gives 13% of the conductivity.", "Tunnelling isn't calculated again for the mean values without four-phonon scattering, with one isotope of each element and in grains, but is held at 0.14 W/(m K).", "By the fitted force constants, the lowest optical mode at Γ is 82 cm⁻¹, with 41% of its kinetic energy on Fe, 38% on Sr and 17% on S; and the lowest mode of the waves that double the cell, at q = (0, 1/2, 0), is 46 cm⁻¹, moving the atoms mostly along c, with 39% of its kinetic energy on Fe, 35% on Sr and 21% on S.", "A separate calculation of its harmonic spectrum, by frozen waves, found no imaginary mode at its own wavevectors.", "The remaining notes are on the crystal's structure and ground state.", "In its magnetic order, a distortion strains the crystal by up to 1.0% and shifts atoms by up to 0.05 Å, which is averaged out in the structure that is given.", "Without a U, the gap in r²SCAN of a compound with moments on an open d shell can be several times too narrow."]}, "run_times": {"this_property": ["Drawing of randomly displaced supercells: 2 s on 4 vCPUs (Intel Xeon).", "r²SCAN single point, 62 runs (spin-polarised): from 49 s (72 atoms, 6 k-points) to 6.4 min (120 atoms, 6 k-points) on 16 vCPUs (AMD EPYC), summing to 2.5 h.", "PBEsol+U single point, 4 runs (24 atoms, spin-polarised): from 13 s (12 k-points, light settings) to 24 s (24 k-points) on 4 vCPUs (AMD EPYC), summing to 75 s.", "PBEsol+U single point (24 atoms, 80 k-points, spin-polarised): 17 s on 16 vCPUs (AMD EPYC).", "PBEsol+U search for the lowest filling of the orbitals, 2 runs (24 atoms, 8 k-points, spin-polarised, light settings): 19 to 62 s each on 4 vCPUs (AMD EPYC).", "PBEsol+U relaxation (24 atoms, 24 k-points, spin-polarised, 9 steps): 32 s on 16 vCPUs (AMD EPYC).", "PBEsol+U single point with band energies, 3 runs (24 atoms, 80 k-points, spin-polarised): from 26 s (bands at 15 k-points) to 42 s (bands at 76 k-points) on 16 vCPUs (AMD EPYC), summing to 97 s.", "PBEsol+U DFPT permittivity and Born charges with their ground state (24 atoms, 36 k-points, 144-point k-mesh for the field's response in a reduced basis, spin-polarised): 8.4 min on 16 vCPUs (AMD EPYC).", "phono3py and FourPhonon, phonon Boltzmann transport with three-phonon scattering and randomly sampled four-phonon processes, after a fit of force constants to given forces (12 atoms, 675 three-phonon q-points): 3.0 min on 16 vCPUs (AMD EPYC).", "Together these used 44 vCPU-hours."]}}